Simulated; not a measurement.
{"film": "amorphous In–Ga oxide (In:Ga = 1:1)", "defect": "one added H", "series": "Added H atoms in amorphous In–Ga oxide (In:Ga = 1:1), from site to site", "method": "Plane-wave PAW DFT in our DFT code, at the one k-point (¼, ¼, ¼) and at the film's own fixed lattice. r²SCAN found the structures, with the middle of a smooth cutoff at 330 eV in the searches and then at 540 eV. HSE06, DD-PBE0 and HISS are single points at those structures, at 510 eV. DD-PBE0 has 1/ε∞ = 0.275 of exact exchange, by the film's calculated ε∞, and HISS is a double range-separated hybrid. An even number of electrons was relaxed without spin, and then tested for a lower magnetic state in r²SCAN, but in the hybrids only at saddles with a narrow gap. \"HSE06, relaxed\" is no single point, but has each structure converged again in HSE06. At each charge DFT relaxed starting structures about the site, and for a full shell that stayed there a learned potential proposed more. The lowest form at the site was taken, which needn't be the lowest in the cell. Where hops were searched, it then settled, step by step, into any lower minimum that it reaches with its electrons kept, either over less than 0.2 eV or, if that minimum is no hop away, by a way no higher than its lowest hop. Values are for the settled form unless they say otherwise. H was searched throughout one sphere, of radius 3.5 Å about an O, so its forms lie at different places. At +1 it's a hydroxyl. At −1 it was searched as H⁻ on metal, and separately as a hydroxyl beside two electrons that metals trap within 4.2 Å of the H, and a level takes the lower of those in each method unless it says otherwise. That second search mostly began by drawing two metals together as the O between them made way. It had no learned potential, hops or settling, so how fast its form arises is unknown, and charge 0 wasn't started from it. A hop moves an O or H by over 1.5 Å to another site, or changes what an H is bonded to. It keeps any trapped electrons at every minimum and saddle on its way, and in r²SCAN has a barrier back of at least 0.15 eV. Its barrier is r²SCAN's highest saddle over the start, with no zero-point energy or correction for images. Where it has several, those within 0.1 eV of that one were tested too, and some lower ones, as where its prefactor is large. Its rate adds the waiting time over any of them that lengthens the wait by a quarter or more in some method. An untested one may still be the slowest. A rate is along that one way, and counts no time in any minimum but the start. A hop's end may fall further. A single hop may be undone, so these aren't the activation energies of diffusion. Climbing-image nudged elastic bands (NEBs) ran towards the likeliest neighbouring minima. A saddle was sought at each hump, and any that converged was relaxed down both sides, until saddles, or NEBs with no hump, joined the two ends, or a few rounds had run. The lowest hops found are given, with each sort of end in turn. Rates are from harmonic transition-state theory with quantum modes and no thermal expansion, times Skodje and Truhlar's tunnelling factor for a parabolic barrier. A prefactor is one saddle's rate divided by exp(−barrier/kT), so it includes the zero-point energy, which the barrier leaves out. Every method's rate has r²SCAN's prefactor, in which any other mode within 15 cm⁻¹ of zero counts as 15. The modes are the whole cell's, at the lower cutoff. Structures and charges are r²SCAN's. In, Ga and Zn count as bonded to O within 2.65, 2.35 and 2.5 Å, and to H within 2.45, 2.2 and 2.25. A bond to O is broken or made if it passes that by 0.15 Å on both sides. Coordinates are in Å from the O, the vacant site, the H or the middle of two H.", "film's_making": "The film is modelled by 8 cubic, periodic and stoichiometric cells of 180 atoms, with no surface and no hydrogen of their own. A learned potential cooled each from a melt, at 10 K/ps from 1,900 to 700 K, at no pressure. r²SCAN relaxed the cells to zero pressure, though a cube keeps a shear stress of about 1 GPa, and aged them: it put a vacancy (neutral, and +2) or a proton at each O, or a hydride beside each metal atom, relaxed, undid that and relaxed again, and kept any form that was over 0.04 eV lower with no O–O or metal–metal bond. A wider search can still find lower ones. A sputtered or ALD film isn't made so, and its structure may differ.", "known_errors": "At 34 sites r²SCAN's search was repeated with twice the effort and another seed. Of their 50 lowest barriers, 37 stayed within 0.05 eV. The rest moved by a median of 24%, and three several-fold, mostly as the defect began in another form. At the full cutoff and with opposite finite differences, 12 hops' r²SCAN prefactors moved by 0.08 of a decade (root mean square; 20%), but the harmonic approximation itself wasn't tested. Converged again in cells eight times as large, in r²SCAN at the lower cutoff, 61 barriers moved by 0.10 eV (root mean square; 12% of their mean), and most where the defect rearranges the film widely. Nine more had saddles whose filled level lay over r²SCAN's conduction edge or within 0.3 eV of it, and at least four of those ionised. Even with their electrons kept at the defect, the nine fell by 25% on average (17% in HSE06 at those structures), and two by over 75%. At the same structures, 31 r²SCAN barriers differed in VASP by 0.05 eV (root mean square; 6%). Against the RPA at the same structures, 36 barriers of defects with H were on average 12% lower in r²SCAN, and 7 to 8% in HSE06 and DD-PBE0, while HISS's scattered by 12%. For 24 of bare vacancies, the root mean square difference was 5% in HSE06 and DD-PBE0, 10% in r²SCAN and 14% in HISS. ", "lab_check": "We found no measurement of single hops in a film, or of H⁻'s, so only H⁺'s long-range diffusion was tested. For H⁺ in crystalline In₂O₃, HSE06's diffusivity at 450 °C was 6 times the measured one, within our bar of 30 times, but its activation energy was 44% (0.21 eV) too high, which misses our bar of 25%. In amorphous InGaZnO₄, HSE06's diffusivity (a geometric mean of eight cells) was off from four measured ones by a factor of 12 (from the logarithms' root mean square), within the bar of 30, being about 12 times too low at 100 °C and 19 times too high at 400. Its activation energy was 54% (0.44 eV) over the slope through those four, which misses the bar of 25%, and the other methods' were 46 to 68% over. The search was widened after the first comparison, in which HSE06 had a factor of 14 and 61%. The four are from one study, by way of a later paper's figure, of films rich in H whose ratio we took to be 1:1:1, and don't lie on one line: deuterium's slope up to 200 °C is 0.89 eV, and H's from 300 °C is 1.29. In crystalline ZnO, where we set no bar as measured slopes disagree, HSE06's diffusivity at 300 °C was about 85 times two measured ones, which traps may lower. Models of films' anneals and transistors' drift that were built on like calculations have missed their tests against measurements.", "cell": {"atoms": "In36 Ga36 O108", "side_Å": 13.14, "film's_density_g/cm³": 6.02}, "site": "cell 1, site 140, an O that was chosen at random, apart from its cell's others", "charges": [{"charge": "+1", "start": {"hydrogen_is": "a hydroxyl", "hydrogen": [{"nearest_O_Å": 1.0, "next_O_Å": 1.61, "between_those_O_Å": 2.59, "nearest_O's_metals": "Ga at 1.88 Å (4 O), Ga at 2.14 Å (5 O), In at 2.33 Å (6 O)", "Bader_charge_e": 0.63}]}, "search": "35 relaxations at neighbouring places, 103 NEBs and 133 saddles, after pooling with another search in this cell", "hops": [{"hop": "the proton moves to another O", "saddles_on_the_way": 2, "H_moves_Å": [0.94], "film's_change": {"furthest_move": "O by 1.07 Å", "move_over_0.5_Å": "4 O", "bonds_broken": "1 In–O and 2 Ga–O", "bonds_made": "3 In–O and 2 Ga–O"}, "saddle": {"its_unstable_mode_moves_most": "H", "hydrogen": [{"nearest_O_Å": 1.112, "next_O_Å": 1.34, "between_those_O_Å": 2.43, "nearest_O's_metals": "Ga at 1.92 Å (4 O), Ga at 2.05 Å (4 O), In at 2.22 Å (7 O)", "Bader_charge_e": 0.63}], "atoms_within_3.5_Å_of_the_moving_H_xyz": "H 0.00 0.00 0.00; O 0.22 -0.40 -1.01; O 0.03 0.20 1.33; Ga 1.43 -1.72 -0.01; Ga -1.27 -0.25 -2.21; Ga 0.65 2.15 1.27; Ga -1.72 0.03 1.94; O 1.98 1.69 -0.04; O -2.71 0.41 0.41; In 1.81 0.71 -2.10; O 2.87 -0.80 -0.68; O 1.32 -2.18 1.77; O -1.13 2.65 1.21; O -2.10 -1.78 -1.57; O -2.21 -1.74 1.56; O -0.10 1.86 -2.65; In 1.40 -0.42 3.08", "imaginary_wavenumber_cm⁻¹": 304}, "end": {"hydrogen_is": "a hydroxyl", "hydrogen": [{"nearest_O_Å": 0.984, "next_O_Å": 1.76, "between_those_O_Å": 2.57, "nearest_O's_metals": "Ga at 1.86 Å (4 O), In at 2.15 Å (7 O)", "Bader_charge_e": 0.62}]}, "end_over_the_start_eV": {"r²SCAN": 0.17, "HSE06": 0.29, "DD-PBE0": 0.3, "HISS": 0.38, "HSE06, relaxed": 0.29}, "barrier_eV": {"r²SCAN": 0.36, "HSE06": 0.48, "DD-PBE0": 0.5, "HISS": 0.61, "HSE06, relaxed": 0.48}, "barrier's_range_across_methods": {"eV": 0.25, "percent_of_their_mean": 52}, "zero-point_change_eV": -0.14, "rates": {"100 °C": {"prefactor_THz": 85.0, "log10_of_the_rate_per_second": {"r²SCAN": 9.1, "HSE06": 7.5, "DD-PBE0": 7.2, "HISS": 5.7, "HSE06, relaxed": 7.4}, "range_in_decades": 3.4, "H's_rate_over_D's": 2.4}, "250 °C": {"prefactor_THz": 32.0, "log10_of_the_rate_per_second": {"r²SCAN": 10.0, "HSE06": 8.9, "DD-PBE0": 8.7, "HISS": 7.6, "HSE06, relaxed": 8.9}, "range_in_decades": 2.4, "H's_rate_over_D's": 1.9}, "400 °C": {"prefactor_THz": 19.0, "log10_of_the_rate_per_second": {"r²SCAN": 10.6, "HSE06": 9.7, "DD-PBE0": 9.5, "HISS": 8.7, "HSE06, relaxed": 9.7}, "range_in_decades": 1.9, "H's_rate_over_D's": 1.6}}}, {"hop": "the proton moves to another O", "saddles_on_the_way": 3, "H_moves_Å": [2.51], "film's_change": {"furthest_move": "O by 0.97 Å", "move_over_0.5_Å": "3 O and 1 Ga", "bonds_broken": "1 In–O and 3 Ga–O", "bonds_made": "3 In–O and 2 Ga–O"}, "saddle": {"its_unstable_mode_moves_most": "H", "hydrogen": [{"nearest_O_Å": 1.201, "next_O_Å": 1.24, "between_those_O_Å": 2.4, "nearest_O's_metals": "Ga at 1.81 Å (4 O), Ga at 2.00 Å (6 O)", "Bader_charge_e": 0.62}], "atoms_within_3.5_Å_of_the_moving_H_xyz": "H 0.00 0.00 0.00; O -1.09 -0.50 0.01; O 0.86 0.89 0.01; Ga -0.62 1.94 0.43; Ga 2.15 -0.04 -1.33; Ga -1.49 -1.86 1.14; O -1.76 1.80 -1.01; O 2.58 -0.83 0.39; Ga -2.40 -0.01 -1.42; O 0.70 0.15 2.83; In 2.44 0.80 1.74; O 1.28 0.99 -2.73; O -1.16 -0.38 -3.02; O 1.87 -1.71 -2.17; O -1.21 2.22 2.21; O -0.98 -3.33 0.04", "imaginary_wavenumber_cm⁻¹": 816}, "end": {"hydrogen_is": "a hydroxyl", "hydrogen": [{"nearest_O_Å": 0.989, "next_O_Å": 1.97, "between_those_O_Å": 2.96, "nearest_O's_metals": "Ga at 1.86 Å (4 O), Ga at 2.10 Å (5 O)", "Bader_charge_e": 0.61}]}, "end_over_the_start_eV": {"r²SCAN": 0.46, "HSE06": 0.58, "DD-PBE0": 0.6, "HISS": 0.68, "HSE06, relaxed": 0.58}, "barrier_eV": {"r²SCAN": 0.75, "HSE06": 0.83, "DD-PBE0": 0.85, "HISS": 0.9, "HSE06, relaxed": 0.83}, "barrier's_range_across_methods": {"eV": 0.16, "percent_of_their_mean": 19}, "zero-point_change_eV": -0.14, "rates": {"100 °C": {"prefactor_THz": 120.0, "log10_of_the_rate_per_second": {"r²SCAN": 4.0, "HSE06": 2.9, "DD-PBE0": 2.6, "HISS": 1.9, "HSE06, relaxed": 2.8}, "range_in_decades": 2.1, "H's_rate_over_D's": 4.0}, "250 °C": {"prefactor_THz": 34.0, "log10_of_the_rate_per_second": {"r²SCAN": 6.3, "HSE06": 5.6, "DD-PBE0": 5.4, "HISS": 4.8, "HSE06, relaxed": 5.5}, "range_in_decades": 1.5, "H's_rate_over_D's": 2.6}, "400 °C": {"prefactor_THz": 19.0, "log10_of_the_rate_per_second": {"r²SCAN": 7.7, "HSE06": 7.1, "DD-PBE0": 6.9, "HISS": 6.5, "HSE06, relaxed": 7.0}, "range_in_decades": 1.2, "H's_rate_over_D's": 2.1}}}, {"hop": "the proton moves to another O", "saddles_on_the_way": 3, "H_moves_Å": [2.95], "film's_change": {"furthest_move": "O by 0.94 Å", "move_over_0.5_Å": "3 O and 1 Ga", "bonds_broken": "1 In–O and 2 Ga–O", "bonds_made": "3 In–O and 2 Ga–O"}, "saddle": {"its_unstable_mode_moves_most": "H", "hydrogen": [{"nearest_O_Å": 1.195, "next_O_Å": 1.22, "between_those_O_Å": 2.26, "nearest_O's_metals": "Ga at 1.84 Å (4 O), Ga at 2.19 Å (5 O), In at 2.27 Å (6 O)", "Bader_charge_e": 0.61}], "atoms_within_3.5_Å_of_the_moving_H_xyz": "H 0.00 0.00 0.00; O 0.94 -0.73 0.09; O -0.27 1.10 -0.45; Ga 0.72 0.17 -1.90; In 1.24 1.04 1.48; O -0.59 0.32 2.39; Ga -2.04 1.66 -0.04; O -2.66 -0.21 -0.30; Ga 1.54 -2.27 0.90; O 0.48 -1.57 -2.57; O 3.02 1.18 0.46; Ga -2.90 -1.68 0.71; O -0.14 1.15 -3.26", "imaginary_wavenumber_cm⁻¹": 1038}, "end": {"hydrogen_is": "a hydroxyl", "hydrogen": [{"nearest_O_Å": 0.972, "next_O_Å": 2.32, "between_those_O_Å": 2.85, "nearest_O's_metals": "Ga at 1.91 Å (4 O), Ga at 2.26 Å (5 O), In at 2.30 Å (6 O)", "Bader_charge_e": 0.57}]}, "end_over_the_start_eV": {"r²SCAN": 0.02, "HSE06": 0.15, "DD-PBE0": 0.17, "HISS": 0.27, "HSE06, relaxed": 0.16}, "barrier_eV": {"r²SCAN": 0.75, "HSE06": 0.87, "DD-PBE0": 0.9, "HISS": 1.0, "HSE06, relaxed": 0.87}, "barrier's_range_across_methods": {"eV": 0.25, "percent_of_their_mean": 28}, "zero-point_change_eV": -0.15, "rates": {"100 °C": {"prefactor_THz": 480.0, "log10_of_the_rate_per_second": {"r²SCAN": 4.5, "HSE06": 2.9, "DD-PBE0": 2.6, "HISS": 1.1, "HSE06, relaxed": 2.9}, "range_in_decades": 3.4, "H's_rate_over_D's": 4.5}, "250 °C": {"prefactor_THz": 120.0, "log10_of_the_rate_per_second": {"r²SCAN": 6.8, "HSE06": 5.7, "DD-PBE0": 5.5, "HISS": 4.4, "HSE06, relaxed": 5.7}, "range_in_decades": 2.4, "H's_rate_over_D's": 2.8}, "400 °C": {"prefactor_THz": 65.0, "log10_of_the_rate_per_second": {"r²SCAN": 8.2, "HSE06": 7.3, "DD-PBE0": 7.1, "HISS": 6.3, "HSE06, relaxed": 7.3}, "range_in_decades": 1.9, "H's_rate_over_D's": 2.2}}}]}, {"charge": "−1", "start": {"hydrogen_is": "H on metal", "hydrogen": [{"nearest_O_Å": 2.246, "its_metals": "Ga at 1.65 Å (4 O), In at 2.30 Å (6 O)", "Bader_charge_e": -0.5}]}, "search": "22 relaxations at neighbouring places, 19 NEBs and 26 saddles", "ionising": "It can give electrons to the conduction band, as it becomes a hydroxyl. In r²SCAN the lowest such way found has its top 1.27 eV over the start. That is only an upper bound, and has no rate, since the band lies well over its true edge at this k-point.", "hops": [{"hop": "H moves among the metals", "saddles_on_the_way": 1, "H_moves_Å": [4.04], "film's_change": {"furthest_move": "O by 1.67 Å", "move_over_0.5_Å": "7 O, 1 In and 1 Ga", "bonds_broken": "6 In–O and 1 Ga–O", "bonds_made": "5 In–O and 1 Ga–O"}, "saddle": {"its_unstable_mode_moves_most": "H", "hydrogen": [{"nearest_O_Å": 2.239, "its_metals": "Ga at 1.55 Å (4 O)", "Bader_charge_e": -0.41}], "atoms_within_3.5_Å_of_the_moving_H_xyz": "H 0.00 0.00 0.00; Ga -0.92 0.40 -1.19; O -0.57 -0.55 2.10; O -0.65 -1.39 -1.85; O -1.33 2.10 0.09; O 1.36 1.82 -1.06; O 2.01 -1.65 -0.40; In 0.67 2.46 0.80; O 2.13 0.86 1.41; Ga 1.29 -0.51 2.36; Ga 0.44 -2.57 -0.87; In 2.69 0.31 -0.63; In -1.95 1.14 1.96; O -2.75 0.48 -1.50; O -0.55 1.20 -2.91; O -0.04 -3.36 0.67", "imaginary_wavenumber_cm⁻¹": 67}, "end": {"hydrogen_is": "H on metal", "hydrogen": [{"nearest_O_Å": 2.478, "its_metals": "Ga at 1.69 Å (4 O), In at 2.02 Å (5 O)", "Bader_charge_e": -0.49}]}, "end_over_the_start_eV": {"r²SCAN": -0.54, "HSE06": -0.52, "DD-PBE0": -0.53, "HISS": -0.62, "HSE06, relaxed": -0.52}, "barrier_eV": {"r²SCAN": 0.29, "HSE06": 0.33, "DD-PBE0": 0.35, "HISS": 0.41, "HSE06, relaxed": 0.35}, "barrier's_range_across_methods": {"eV": 0.13, "percent_of_their_mean": 36}, "zero-point_change_eV": -0.03, "rates": {"100 °C": {"prefactor_THz": 15.0, "log10_of_the_rate_per_second": {"r²SCAN": 9.3, "HSE06": 8.7, "DD-PBE0": 8.5, "HISS": 7.6, "HSE06, relaxed": 8.4}, "range_in_decades": 1.7, "H's_rate_over_D's": 0.9}, "250 °C": {"prefactor_THz": 15.0, "log10_of_the_rate_per_second": {"r²SCAN": 10.4, "HSE06": 10.0, "DD-PBE0": 9.8, "HISS": 9.2, "HSE06, relaxed": 9.8}, "range_in_decades": 1.2, "H's_rate_over_D's": 0.9}, "400 °C": {"prefactor_THz": 15.0, "log10_of_the_rate_per_second": {"r²SCAN": 11.0, "HSE06": 10.7, "DD-PBE0": 10.6, "HISS": 10.1, "HSE06, relaxed": 10.5}, "range_in_decades": 0.9, "H's_rate_over_D's": 1.0}}}, {"hop": "H moves among the metals", "saddles_on_the_way": 3, "at_the_highest": "a rearrangement on the way", "H_moves_Å": [2.56], "film's_change": {"furthest_move": "O by 0.97 Å", "move_over_0.5_Å": "9 O and 1 In", "bonds_broken": "6 In–O", "bonds_made": "5 In–O and 1 Ga–O"}, "saddle": {"its_unstable_mode_moves_most": "In", "hydrogen": [{"nearest_O_Å": 2.3, "its_metals": "Ga at 1.80 Å (4 O), In at 2.02 Å (5 O), Ga at 2.15 Å (4 O), In at 2.45 Å (6 O)", "Bader_charge_e": -0.51}], "moving_O's_metals": "Ga at 1.86 Å (5 O), In at 2.08 Å (6 O), In at 2.23 Å (5 O)", "atoms_within_3.5_Å_of_the_moving_O_xyz": "O 0.00 0.00 0.00; Ga -1.50 0.23 1.07; In 1.05 -1.47 -1.04; In 1.64 0.95 1.18; O -0.13 1.41 2.10; O 2.65 0.05 -0.46; O 0.54 -0.20 -2.65; O -2.79 -0.73 0.04; In 0.80 1.71 -2.23; O 0.18 3.02 -0.73; O 0.71 -3.09 0.29; O -1.74 -0.78 2.66; O -2.50 2.22 -1.03", "imaginary_wavenumber_cm⁻¹": 54}, "end": {"hydrogen_is": "H on metal", "hydrogen": [{"nearest_O_Å": 2.378, "its_metals": "Ga at 1.77 Å (5 O), In at 1.89 Å (6 O)", "Bader_charge_e": -0.43}]}, "end_over_the_start_eV": {"r²SCAN": -0.12, "HSE06": -0.01, "DD-PBE0": 0.03, "HISS": 0.18}, "barrier_eV": {"r²SCAN": 0.35, "HSE06": 0.29, "DD-PBE0": 0.29, "HISS": 0.28, "HSE06, relaxed": 0.3}, "barrier's_range_across_methods": {"eV": 0.06, "percent_of_their_mean": 21}, "zero-point_change_eV": -0.01, "other_saddles_that_slow_it": [{"over_r²SCAN's_highest_eV": {"r²SCAN": 0.0, "HSE06": 0.01, "DD-PBE0": 0.01, "HISS": 0.02}, "imaginary_wavenumber_cm⁻¹": 106, "zero-point_change_eV": -0.02, "prefactor_THz": {"100 °C": 9.3, "250 °C": 9.0, "400 °C": 8.8}}], "rates": {"100 °C": {"prefactor_THz": 3.1, "log10_of_the_rate_per_second": {"r²SCAN": 7.7, "HSE06": 8.4, "DD-PBE0": 8.4, "HISS": 8.5, "HSE06, relaxed": 8.3}, "range_in_decades": 0.8, "H's_rate_over_D's": 1.1}, "250 °C": {"prefactor_THz": 3.0, "log10_of_the_rate_per_second": {"r²SCAN": 9.0, "HSE06": 9.6, "DD-PBE0": 9.5, "HISS": 9.6, "HSE06, relaxed": 9.4}, "range_in_decades": 0.5, "H's_rate_over_D's": 1.1}, "400 °C": {"prefactor_THz": 2.9, "log10_of_the_rate_per_second": {"r²SCAN": 9.8, "HSE06": 10.2, "DD-PBE0": 10.2, "HISS": 10.2, "HSE06, relaxed": 10.1}, "range_in_decades": 0.4, "H's_rate_over_D's": 1.1}}, "notes": ["At the end, relaxing in HSE06 led to another structure, with a move of 1.5 Å, so that has no value.", "Its rates, and H's over D's (in r²SCAN), count the other saddle given too, while the barrier and the prefactor beside them are those of r²SCAN's highest alone. A height over it is from single points at both saddles, as the search left them, with spin tested only at a narrow gap. Relaxed HSE06 takes HSE06's."]}]}], "note_on_the_runs": "A run of rough relaxations has up to four, with the time of all and the steps of the longest.", "run_times": ["rough r²SCAN relaxations of a search, in our DFT code, 17 runs (181 atoms): 167 to 610 s each on 8 vCPUs (AMD EPYC).", "rough r²SCAN bands, with their saddles and descents, in our DFT code, 122 runs (181 atoms): 169 to 2,836 s each on 8 vCPUs (AMD EPYC, AMD EPYC 9755, Intel Xeon).", "a rough r²SCAN saddle and its descents, in our DFT code (181 atoms): 546 s on 4 vCPUs (Intel Xeon).", "r²SCAN saddle search and single point, in our DFT code, 6 runs (181 atoms): 298 to 1,230 s each on 8 vCPUs (AMD EPYC, AMD EPYC 9755).", "single points in HSE06, DD-PBE0, HISS, with the search for lower states, in our DFT code (181 atoms): 65 s on one H100.", "HSE06 saddle search and single point, in our DFT code (181 atoms): 31 s on one H100.", "r²SCAN relaxation and single point, in our DFT code, 5 runs (181 atoms): 226 to 311 s each on 8 vCPUs (AMD EPYC).", "single points in HSE06, DD-PBE0, HISS, with the search for lower states, in our DFT code, 9 runs (181 atoms): 38 to 49 s each on one H200.", "HSE06 relaxation and single point, in our DFT code, 5 runs (181 atoms): 21 to 29 s each on one H200.", "the whole cell's rough r²SCAN force constants, by finite differences, in our DFT code, 4 runs (181 atoms): 202 to 253 s each on one H100.", "HSE06 saddle search and single point, in our DFT code, 4 runs (181 atoms): 26 to 35 s each on one H200.", "the whole cell's rough r²SCAN force constants, by finite differences, in our DFT code, 5 runs (181 atoms): 183 to 238 s each on one H200.", "single points in r²SCAN, HSE06, DD-PBE0, HISS, with the search for lower states, in our DFT code, 3 runs (181 atoms): 49 to 66 s each on one H100."]}